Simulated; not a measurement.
{"formula": "VS", "space_group": "Cmcm", "property": "pair of antisites", "of": {"defect": "S and V on each other's sites", "ends_as": "another defect, in which an exchanged atom lies far from the site that it was given", "charge": 0}, "method": {"name": "r²SCAN supercell, relaxed in a fixed cell", "program": "dft", "known_error": "It wasn't checked against measurement; in seven tests a larger cell changed it by up to 0.34 eV, and may change it by more where the two atoms aren't neighbours or leave their sites."}, "notes": ["Those differ slightly, which adds to the error of any difference between the runs, and can by itself fail a check.", "Two nearby atoms of unlike elements, from among S and V, were exchanged in an antiferromagnetic supercell of 64 atoms that repeats every 11.0 Å, and all atoms were relaxed in the fixed cell.", "Only the neutral defect was calculated, though in a crystal with a gap a charged one may cost less.", "The remaining notes are on the crystal's structure and ground state.", "The crystal's structure is within 0.1 Å of space group P6_3/mmc.", "r²SCAN can choose the wrong magnetic order, or give one to a crystal that really has none."], "caution": "Some of these results are doubtful; see the notes after them.", "structure": {"cell": {"a": 3.483, "b": 6.154, "c": 5.848}, "sites": [["V", "4a", 0, 0, 0], ["S", "4c", 0, 0.3296, 0.25]], "relaxed_in": "r²SCAN", "starting_structure": "a measured one from the Crystallography Open Database"}, "values": {"energy_to_exchange_two_nearby_atoms_eV": 9.19}, "ground_state": {"method": "r²SCAN", "program": "dft", "energy_above_hull_meV_per_atom": 0, "magnetic_order": "antiferromagnetic"}, "notes_on_the_results": {"notes": ["The cheapest pair that stays exchanged is S–V (4.15 Å), whose exchange takes 9.19 eV.", "The exchanged S ends 1.6 Å from the site that it was given, so the energy is that of what the swap turns into, and not of a plain pair of antisites. The distances that shorten by 0.4 Å or more, to under 3.6 Å, are 1 S–V from 3.45 to 2.39 Å, 1 S–V from 3.63 to 2.48 Å, 1 S–S from 2.51 to 2.02 Å, 2 S–V from 3.47 to 2.60 Å, 1 V–V from 4.15 to 3.25 Å, 2 S–V from 3.47 to 2.98 Å and 6 more, which may include new bonds. Besides, 2 S and 1 V move by 1.0 to 1.6 Å.", "The exchanged atoms' moments: V +0.2 μB, against −2.2 on its own site. Each is counted in a sphere whose size follows the atom's shortest bond, so part of a change can come from that. It has a net moment of 2.00 μB. The crystal's gap in r²SCAN is 1.20 eV, and the swap leaves 1.0 empty states in it, about 0.6 eV above the valence band. Further empty levels lie down to about 0.2 eV under the conduction band, and its filled levels lie up to about 0.1 eV above the valence band.", "A learned potential (PET-OMat) gave DFT its first guesses. It also pushed the atoms around this pair to look for other minima, and the lowest that it reached in that way went back in DFT. Also relaxed: S–V (4.43 Å) from a pushed guess, 0.38 eV higher; S–V (4.38 Å) from a pushed guess, 0.75 eV higher; S–V (4.38 Å) from its first guess, 1.47 eV higher; S–V (4.43 Å) from its first guess, 1.62 eV higher. S–V (2.49 Å) and S–V (2.51 Å) don't count, since on relaxing one of the two atoms goes back to its own site. The relaxation kept any symmetry that the pair has, which may be all that stops its atoms from going back.", "The remaining notes are on the crystal's structure and ground state.", "Its volume ends 11% larger than in the measured structure from which it began, which is beyond the usual error.", "The crystal's relaxation began in space group Pnma with 8 atoms in the primitive cell, and ended within 0.03 Å of the higher symmetry of space group Cmcm.", "In its magnetic order, a distortion shifts atoms by up to 0.09 Å, which is averaged out in the structure that is given.", "Without a U, the gap in r²SCAN of a compound with moments on an open d shell can be several times too narrow."]}, "run_times": {"this_property": ["The learned potential PET-OMat, relaxations of a supercell with an antisite pair, 2 runs (64 atoms): 31 s (2 defect positions) and 95 s (3 defect positions) on 16 vCPUs (Intel Xeon).", "r²SCAN relaxation in a fixed cell, 7 runs (64 atoms, 8 k-points, spin-polarised): from 59 s (5 steps) to 6.7 min (22 steps) on 16 vCPUs (AMD EPYC), summing to 27 min.", "r²SCAN single point, 11 runs (64 atoms, spin-polarised): from 40 s (8 k-points) to 85 s (16 k-points) on 16 vCPUs (AMD EPYC), summing to 10 min.", "r²SCAN single point, 2 runs (16 atoms, spin-polarised): 12 s (32 k-points) and 16 s (64 k-points) on 4 vCPUs (AMD EPYC).", "r²SCAN relaxation in a fixed cell, 2 runs (64 atoms, 8 k-points, spin-polarised): 14 min (9 steps) and 16 min (10 steps) on 16 vCPUs (AMD EPYC).", "r²SCAN relaxation in a fixed cell (64 atoms, 8 k-points, spin-polarised, 42 steps): 2.7 h on 32 vCPUs (AMD EPYC).", "r²SCAN single point (64 atoms, 8 k-points, spin-polarised): 2.5 min on 16 vCPUs (AMD EPYC).", "r²SCAN relaxation in a fixed cell, with its SCF unconverged (64 atoms, 8 k-points, spin-polarised): 8.8 min on 16 vCPUs (AMD EPYC).", "Together these used 108 vCPU-hours.", "Its runs, timed or not, include those on the perfect crystal."]}}